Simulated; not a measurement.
{"material": "ScSi on GaAs(110)", "family": "semiconductors under one contact", "design": {"semiconductor": "GaAs", "face": "(110)", "contact": "ScSi"}, "name": "ScSi on GaAs(110)", "semiconductor": "GaAs", "semiconductor_face": "(110)", "contact": "ScSi", "contact_structure": "CrB type", "contact_space_group": "Cmcm", "spin": "none, so any magnetic order is left out", "terminating_element": null, "segregated_element": null, "method": "Periodic cells of alternating semiconductor and contact, each with two interfaces and its own orientation of the contact, which takes the strain. The learned potential PET-MAD chose each cell's endings and arrangement. Our DFT code then relaxed all but the semiconductor's middle in r²SCAN (PAW, 480 eV). A barrier joins r²SCAN's Fermi level to the bulk's HSE06 band edges through the electrostatic potential in that middle, with spin–orbit coupling in the valence edge. It and the interface energy are means of the cell's two interfaces. The interface energy is against the bulk semiconductor and the strained contact, whose strain energy is the learned potential's, at the chemical potentials given, which are in the middle of any range that is left free, and against the pure element for any added atoms. That with no reservoir has each cell at the potentials that favour it least, of those that the two crystals allow. A relaxation has settled once its forces are under 0.12 eV/Å and the next step promises under 0.03 eV, or once they are under 0.35 eV/Å and two steps have gained under 0.03 eV.", "check_against_measurements": {"summary": "The calculated electron barriers were compared with 84 published values, for cleanly laid metals and a few silicides on 16 semiconductors, and their difference between two semiconductors under one contact was 0.42 eV off (root mean square), or 0.38 eV without two partly finished cases. Diamond, SiC, GaN and ZnO were then set aside, as their barriers had been 0.6 to 1.2 eV off in separate checks of changing the contact, and on the other eleven it was 0.30 eV off, against 0.58 eV for predicting none, with barriers that were 0.16 eV too low on average, and nearly 0.4 eV on ZnS, ZnTe and CdTe. The difference between two contacts on one III–V crystal was worse than predicting none, and so was that between two nitrides or other such compounds on Si or Ge. On Ge, counting a later comparison, six of the seven contacts that were calculated under 0.35 eV measure 0.49 to 0.60. The ordered alloys, InAs, GaSb, AlSb, AlP, BP, BAs, BeTe, CdSe, the polar faces of CdS, compound contacts on any of these but Si and Ge, hole barriers, interface energies and the effect of changing the face are unchecked.", "properties": {"electron barrier": {"bar": "missed, with an error in a change of 0.42 eV, against a bar of 0.40 and 1.50 for predicting no change, once two partly finished cases are counted", "least_change_taken_as_resolved": "0.45 eV"}}, "failed": {"a barrier's change between two contacts on one III–V crystal": "an error in a change of 0.22 eV, against a bar of 0.40 and 0.17 for predicting no change", "a barrier's change between two nitrides or other such compounds on Si or Ge": "an error in a change of 0.36 eV, against a bar of 0.40 and 0.26 for predicting no change"}}, "notes": ["arsenic's chemical potential is against its layers as r²SCAN relaxed them, which lie much further apart than in grey arsenic", "every interface is clean and at 0 K; the search lets the outer 3 to 4 Å of each crystal mix, which for a reactive metal can take up most or all of the contact, as that may be only 11 Å thick", "the search is short and can miss the lowest arrangement, and the barriers have no image lowering or band bending", "the k-mesh is shifted to leave out the zone's centre, so states at a band's very edge aren't sampled; a negative barrier means that the Fermi level lies in the band, and its size is rough", "VASP supplied the band edges' small steps from the k-mesh to the true extrema, and the spin–orbit shift"], "caution": "Some of these results are doubtful; see the notes after them.", "electron_barrier_eV": 0.48, "hole_barrier_eV": 0.74, "hse06_band_gap_eV": 1.23, "interface_energy_J_per_m2": -0.38, "interface_energy_with_no_reservoir_J_per_m2": 0.88, "values_are": "means over the cells", "cells_without_a_result": 0, "barrier_standard_error_eV": 0.4, "barrier_standard_error_is": "from the difference between a cell's two interfaces", "chemical_potentials_against_the_elements_eV": {"Ga": -0.45, "As": -0.45, "Sc": -0.89, "Si": -0.89}, "cells": [{"contact_face": "(010)", "contact_strains_percent": [3.2, 0.5], "area_angstrom2": 90.9, "formula": "As54Ga48Sc37Si24", "electron_barrier_eV": 0.48, "hole_barrier_eV": 0.74, "interface_energy_J_per_m2": -0.38, "rough_electron_barriers_at_the_semiconductors_upper_and_lower_faces_from_the_field_in_its_middle_eV": [0.08, 0.88], "depth_of_the_deepest_atom_whose_bonding_differs_from_the_bulks_angstrom": 4.0, "k_mesh": [4, 2, 1], "largest_force_eV_per_angstrom": 0.057, "relaxation_settled": true, "thickest_mixed_layer_angstrom": 2.4, "contact_atoms": 61, "contact_atoms_over_3.6_angstrom_from_the_semiconductors": 37, "structure_from_the_learned_potential": {"lattice_angstrom": [[8.019, 0.0, 0.0], [0.0, 11.341, 0.0], [-1.949, 0.448, 38.503]], "species": ["Si", "Si", "Si", "Si", "Si", "Si", "Sc", "Sc", "Sc", "Sc", "Sc", "Sc", "Sc", "Sc", "As", "As", "As", "As", "Sc", "Sc", "Sc", "Sc", "As", "As", "Ga", "Ga", "As", "As", "As", "As", "Ga", "Ga", "Ga", "Ga", "Ga", "Ga", "Ga", "Ga", "As", "As", "As", "As", "Ga", "As", "Ga", "As", "Ga", "As", "Ga", "As", "Ga", "As", "Ga", "As", "Ga", "As", "Ga", "As", "Ga", "As", "Ga", "As", "Ga", "As", "Ga", "As", "Ga", "As", "Ga", "As", "Ga", "As", "Ga", "As", "Ga", "As", "Ga", "As", "Ga", "As", "Ga", "As", "Ga", "As", "Ga", "As", "Ga", "As", "Ga", "As", "Ga", "As", "Ga", "As", "Ga", "As", "Ga", "As", "As", "As", "As", "Ga", "As", "Ga", "Ga", "Ga", "As", "Ga", "Ga", "Ga", "As", "Ga", "As", "As", "Sc", "Ga", "As", "Ga", "As", "As", "As", "Sc", "Sc", "Sc", "Sc", "Sc", "Sc", "Sc", "Sc", "Sc", "Sc", "Sc", "Sc", "Si", "Si", "Si", "Si", "Si", "Si", "Si", "Si", "Si", "Si", "Si", "Si", "Sc", "Sc", "Sc", "Sc", "Sc", "Sc", "Sc", "Sc", "Sc", "Sc", "Sc", "Sc", "Si", "Si", "Si", "Si", "Si", "Si"], "cartesian_positions_angstrom": [[6.015, 10.218, -16.433], [2.005, 10.217, -16.296], [6.015, 2.677, -16.131], [2.004, 6.427, -16.105], [2.004, 2.68, -16.098], [6.015, 6.425, -16.11], [4.015, 0.761, -15.786], [-0.005, 0.762, -15.786], [-0.004, 8.335, -15.772], [4.016, 8.336, -15.772], [8.015, 4.556, -15.441], [4.016, 4.556, -15.441], [6.014, 10.185, -13.834], [2.003, 10.219, -13.514], [4.044, 0.707, -13.183], [7.984, 0.708, -13.183], [8.022, 8.345, -13.147], [4.008, 8.345, -13.146], [6.015, 6.475, -12.886], [2.005, 6.496, -12.874], [2.005, 2.537, -12.857], [6.014, 2.558, -12.775], [4.003, 4.52, -12.582], [0.007, 4.519, -12.582], [4.705, 10.103, -11.483], [7.328, 10.102, -11.482], [2.009, 7.129, -10.205], [6.02, 7.14, -10.196], [2.006, 1.574, -10.124], [6.016, 1.585, -10.08], [4.01, 5.69, -10.103], [0.007, 5.69, -10.103], [0.038, 11.527, -9.722], [3.975, 11.529, -9.723], [2.008, 8.458, -8.065], [6.018, 8.47, -8.053], [2.007, 2.853, -8.048], [6.016, 2.867, -8.03], [4.01, 4.267, -8.061], [0.003, 4.267, -8.06], [4.005, 9.889, -7.943], [0.012, 9.889, -7.94], [0.0, 0.0, -6.015], [6.015, 7.088, -6.015], [0.0, 5.671, -6.015], [6.015, 1.418, -6.015], [4.01, 0.0, -6.015], [2.005, 7.088, -6.015], [4.01, 5.671, -6.015], [2.005, 1.418, -6.015], [2.005, 2.835, -4.01], [0.0, 9.924, -4.01], [2.005, 8.506, -4.01], [0.0, 4.253, -4.01], [6.015, 2.835, -4.01], [4.01, 9.924, -4.01], [6.015, 8.506, -4.01], [4.01, 4.253, -4.01], [4.01, 5.671, -2.005], [2.005, 1.418, -2.005], [4.01, 11.341, -2.005], [2.005, 7.088, -2.005], [8.019, 5.671, -2.005], [6.015, 1.418, -2.005], [8.019, 11.341, -2.005], [6.015, 7.088, -2.005], [6.015, 8.506, 0.0], [4.01, 4.253, 0.0], [6.015, 2.835, 0.0], [4.01, 9.924, 0.0], [2.005, 8.506, 0.0], [0.0, 4.253, 0.0], [2.005, 2.835, 0.0], [0.0, 9.924, 0.0], [0.0, 0.0, 2.005], [6.015, 7.088, 2.005], [0.0, 5.671, 2.005], [6.015, 1.418, 2.005], [4.01, 0.0, 2.005], [2.005, 7.088, 2.005], [4.01, 5.671, 2.005], [2.005, 1.418, 2.005], [2.005, 2.835, 4.01], [0.0, 9.924, 4.01], [2.005, 8.506, 4.01], [0.0, 4.253, 4.01], [6.015, 2.835, 4.01], [4.01, 9.924, 4.01], [6.015, 8.506, 4.01], [4.01, 4.253, 4.01], [4.01, 5.671, 6.015], [2.005, 1.418, 6.015], [4.01, 0.0, 6.015], [2.005, 7.088, 6.015], [0.0, 5.671, 6.015], [6.015, 1.418, 6.015], [0.0, 0.0, 6.015], [6.015, 7.088, 6.015], [4.024, 4.304, 7.994], [4.016, 9.873, 8.072], [0.001, 4.33, 8.117], [2.006, 2.931, 7.899], [7.98, 9.928, 8.082], [6.047, 2.889, 7.993], [2.005, 8.447, 8.062], [5.926, 8.352, 8.067], [2.209, 1.375, 9.818], [3.677, 5.468, 10.154], [4.255, 11.343, 10.029], [0.034, 0.287, 10.034], [6.073, 1.638, 10.101], [7.875, 5.383, 10.447], [1.918, 7.177, 10.27], [5.791, 7.043, 10.295], [7.855, 8.591, 10.342], [2.334, 3.437, 11.057], [0.044, 10.429, 12.309], [0.093, 3.536, 12.435], [4.041, 10.628, 12.434], [4.14, 3.051, 12.814], [4.084, 6.889, 12.828], [6.082, 1.24, 12.815], [2.082, 1.224, 12.908], [5.955, 5.037, 13.056], [2.176, 8.712, 12.906], [5.91, 8.74, 12.962], [2.272, 5.074, 13.136], [0.059, 3.15, 15.176], [0.059, 10.669, 15.102], [0.063, 6.829, 15.213], [4.064, 10.675, 15.182], [4.06, 3.117, 15.386], [4.072, 6.882, 15.405], [2.04, 1.222, 15.716], [6.094, 1.223, 15.712], [2.039, 8.769, 15.721], [6.096, 8.774, 15.736], [6.08, 5.0, 15.852], [2.065, 5.0, 15.884], [2.039, 3.095, 17.4], [6.099, 3.098, 17.386], [2.041, 6.902, 17.408], [6.1, 6.896, 17.403], [2.045, 10.667, 17.272], [6.091, 10.672, 17.273], [0.059, 4.992, 18.037], [4.072, 4.994, 18.06], [0.058, 8.791, 17.93], [4.069, 8.8, 17.922], [0.059, 1.202, 17.925], [4.069, 1.198, 17.912], [2.056, 3.157, 20.17], [6.08, 3.157, 20.164], [2.058, 6.843, 20.175], [6.079, 6.842, 20.172], [2.056, 10.665, 20.019], [6.08, 10.667, 20.02], [0.059, 5.001, 20.859], [4.069, 5.002, 20.845], [0.058, 8.752, 20.684], [4.069, 8.728, 20.641], [0.059, 1.242, 20.677], [4.068, 1.27, 20.632]]}, "structure_relaxed_in_r2scan": {"lattice_angstrom": [[8.019, 0.0, 0.0], [0.0, 11.341, 0.0], [-1.949, 0.445, 38.507]], "species": ["Si", "Si", "Si", "Si", "Si", "Si", "Sc", "Sc", "Sc", "Sc", "Sc", "Sc", "Sc", "Sc", "As", "As", "As", "As", "Sc", "Sc", "Sc", "Sc", "As", "As", "Ga", "Ga", "As", "As", "As", "As", "Ga", "Ga", "Ga", "Ga", "Ga", "Ga", "Ga", "Ga", "As", "As", "As", "As", "Ga", "As", "Ga", "As", "Ga", "As", "Ga", "As", "Ga", "As", "Ga", "As", "Ga", "As", "Ga", "As", "Ga", "As", "Ga", "As", "Ga", "As", "Ga", "As", "Ga", "As", "Ga", "As", "Ga", "As", "Ga", "As", "Ga", "As", "Ga", "As", "Ga", "As", "Ga", "As", "Ga", "As", "Ga", "As", "Ga", "As", "Ga", "As", "Ga", "As", "Ga", "As", "Ga", "As", "Ga", "As", "As", "As", "As", "Ga", "As", "Ga", "Ga", "Ga", "As", "Ga", "Ga", "Ga", "As", "Ga", "As", "As", "Sc", "Ga", "As", "Ga", "As", "As", "As", "Sc", "Sc", "Sc", "Sc", "Sc", "Sc", "Sc", "Sc", "Sc", "Sc", "Sc", "Sc", "Si", "Si", "Si", "Si", "Si", "Si", "Si", "Si", "Si", "Si", "Si", "Si", "Sc", "Sc", "Sc", "Sc", "Sc", "Sc", "Sc", "Sc", "Sc", "Sc", "Sc", "Sc", "Si", "Si", "Si", "Si", "Si", "Si"], "cartesian_positions_angstrom": [[6.015, 10.232, -16.433], [2.005, 10.23, -16.288], [6.015, 2.673, -16.137], [2.006, 6.435, -16.095], [2.006, 2.672, -16.112], [6.016, 6.424, -16.091], [4.017, 0.772, -15.799], [-0.006, 0.774, -15.798], [-0.008, 8.344, -15.79], [4.02, 8.345, -15.791], [8.019, 4.547, -15.481], [4.012, 4.548, -15.482], [6.016, 10.214, -13.837], [2.006, 10.23, -13.513], [4.033, 0.715, -13.158], [7.998, 0.715, -13.159], [8.022, 8.351, -13.154], [4.008, 8.351, -13.156], [6.015, 6.485, -13.008], [2.006, 6.502, -12.934], [2.006, 2.546, -12.843], [6.015, 2.543, -12.758], [4.008, 4.537, -12.61], [0.003, 4.537, -12.61], [4.696, 10.066, -11.484], [7.334, 10.065, -11.483], [2.007, 7.11, -10.206], [6.016, 7.114, -10.206], [2.006, 1.58, -10.114], [6.016, 1.586, -10.086], [4.006, 5.704, -10.039], [0.007, 5.704, -10.04], [0.045, 11.524, -9.744], [3.966, 11.524, -9.744], [2.006, 8.463, -8.07], [6.016, 8.473, -8.067], [2.006, 2.849, -8.048], [6.015, 2.859, -8.033], [4.008, 4.258, -8.038], [0.003, 4.258, -8.038], [4.002, 9.89, -7.938], [0.01, 9.889, -7.938], [0.0, 0.0, -6.015], [6.015, 7.088, -6.015], [0.0, 5.671, -6.015], [6.015, 1.418, -6.015], [4.01, 0.0, -6.015], [2.005, 7.088, -6.015], [4.01, 5.671, -6.015], [2.005, 1.418, -6.015], [2.005, 2.835, -4.01], [0.0, 9.924, -4.01], [2.005, 8.506, -4.01], [0.0, 4.253, -4.01], [6.015, 2.835, -4.01], [4.01, 9.924, -4.01], [6.015, 8.506, -4.01], [4.01, 4.253, -4.01], [4.01, 5.671, -2.005], [2.005, 1.418, -2.005], [4.01, 11.341, -2.005], [2.005, 7.088, -2.005], [8.019, 5.671, -2.005], [6.015, 1.418, -2.005], [8.019, 11.341, -2.005], [6.015, 7.088, -2.005], [6.015, 8.506, 0.0], [4.01, 4.253, 0.0], [6.015, 2.835, 0.0], [4.01, 9.924, 0.0], [2.005, 8.506, 0.0], [0.0, 4.253, 0.0], [2.005, 2.835, 0.0], [0.0, 9.924, 0.0], [0.0, 0.0, 2.005], [6.015, 7.088, 2.005], [0.0, 5.671, 2.005], [6.015, 1.418, 2.005], [4.01, 0.0, 2.005], [2.005, 7.088, 2.005], [4.01, 5.671, 2.005], [2.005, 1.418, 2.005], [2.005, 2.835, 4.01], [0.0, 9.924, 4.01], [2.005, 8.506, 4.01], [0.0, 4.253, 4.01], [6.015, 2.835, 4.01], [4.01, 9.924, 4.01], [6.015, 8.506, 4.01], [4.01, 4.253, 4.01], [4.01, 5.671, 6.015], [2.005, 1.418, 6.015], [4.01, 0.0, 6.015], [2.005, 7.088, 6.015], [0.0, 5.671, 6.015], [6.015, 1.418, 6.015], [0.0, 0.0, 6.015], [6.015, 7.088, 6.015], [4.045, 4.293, 7.998], [4.028, 9.866, 8.061], [0.013, 4.342, 8.115], [2.012, 2.934, 7.904], [8.004, 9.906, 8.077], [6.066, 2.885, 7.996], [2.023, 8.429, 8.069], [5.959, 8.363, 8.078], [2.172, 1.348, 9.795], [3.72, 5.425, 10.208], [4.239, 11.356, 10.014], [0.012, 0.247, 10.029], [6.078, 1.618, 10.084], [7.891, 5.401, 10.465], [1.973, 7.165, 10.231], [5.809, 7.076, 10.298], [7.92, 8.56, 10.394], [2.298, 3.415, 11.031], [0.031, 10.438, 12.328], [0.061, 3.464, 12.388], [4.046, 10.639, 12.421], [4.141, 3.088, 12.76], [4.06, 6.898, 12.804], [6.065, 1.253, 12.84], [2.099, 1.223, 12.896], [5.97, 5.085, 13.036], [2.165, 8.737, 12.911], [5.91, 8.737, 12.933], [2.226, 5.093, 13.088], [0.042, 3.15, 15.168], [0.052, 10.701, 15.116], [0.05, 6.876, 15.203], [4.061, 10.667, 15.176], [4.057, 3.139, 15.344], [4.064, 6.92, 15.382], [2.032, 1.234, 15.693], [6.088, 1.234, 15.689], [2.036, 8.796, 15.707], [6.094, 8.803, 15.716], [6.078, 5.019, 15.825], [2.049, 5.018, 15.849], [2.04, 3.11, 17.387], [6.085, 3.117, 17.382], [2.038, 6.912, 17.413], [6.094, 6.914, 17.404], [2.052, 10.691, 17.276], [6.082, 10.688, 17.285], [0.054, 5.01, 18.001], [4.066, 5.015, 18.018], [0.055, 8.808, 17.899], [4.07, 8.813, 17.898], [0.052, 1.231, 17.89], [4.066, 1.224, 17.876], [2.052, 3.157, 20.172], [6.078, 3.158, 20.166], [2.054, 6.856, 20.187], [6.078, 6.854, 20.183], [2.045, 10.668, 20.039], [6.086, 10.674, 20.039], [0.056, 5.005, 20.839], [4.066, 5.004, 20.831], [0.055, 8.752, 20.657], [4.068, 8.75, 20.612], [0.056, 1.256, 20.649], [4.066, 1.263, 20.602]]}}], "notes_on_the_results": {"notes": ["in cell 1 the two interfaces together are rich in the semiconductor's anions, as the search could choose among a face's endings and add atoms; a real contact with fewer to draw on could have another barrier", "at electron barriers under 0.23 eV the Fermi level is inside r²SCAN's own conduction band, whose electrons may hold the barrier up", "in its cell the two crystals have mixed, so the interface isn't abrupt: the barrier there is that of the mixed layer found, and not of the contact's own crystal and face, and the interface energy includes the heat of that reaction, as far as this thin cell and short search let it go", "the search could add or remove atoms at the chemical potentials given, as if from a reservoir, and the interface energy includes what that gained; had the two crystals been their only source, with pure elements left over, the same cells would give 0.88 J/m², or less if those elements reacted in turn", "the calculated gap is 0.2 to 0.4 eV narrower than the measured one"]}, "run_times": ["structure search with the learned potential PET-MAD, 2 runs (163 to 165 atoms): 667 to 1,024 s each on 16 vCPUs (AMD EPYC, Intel Xeon).", "r²SCAN relaxation in our DFT code (163 atoms): 234 s on 16 vCPUs (AMD EPYC).", "r²SCAN single point in our DFT code (163 atoms): 835 s on 16 vCPUs (AMD EPYC)."]}